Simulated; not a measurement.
{"formula": "CdZnTe2", "space_group": "Cm", "property": "point defect", "of": {"defect": "Te on Zn's site", "site": ["Zn", "2a", 0.4938, 0, 0.4858]}, "method": {"name": "HSE06 supercell at one k-point, with the atoms held where r²SCAN+rVV10 left them after a search in PBEsol, and corrected for its size", "program": "VASP 6.6.1, with our DFT code for the band gap and the permittivities, and pydefect 0.10.1 for the correction", "known_error": "This sort of defect wasn't checked systematically, but donors' levels deeper than 0.1 eV were 0.3 eV from measured ones on average, and anion vacancies' 0.5 eV."}, "notes": ["Charges from +4 to −2 were calculated, in a supercell of 48 atoms whose images lie 11.8 Å apart. There, at one mean-value k-point, away from Γ, VASP relaxed 28 defect structures with PBEsol, and then, with r²SCAN+rVV10, the best at each charge that the defect held. A relaxation stops, often at its first step in the second functional, once it is predicted to gain under 4 meV more in the first or 8 meV in the second, and that gain is counted. One that runs out of steps may have up to 50 meV left. The size correction (after Kumagai and Oba) uses a static permittivity of 10.5 to 10.6 by axis. Of two sites it is on the one that is lowest at a charge of +4, by 0.00 eV in PBEsol. Its other charges were started only there, and on another site its levels may differ.", "Only the nearest neighbours are listed, so longer bonds may be left out.", "The remaining notes are on the crystal's structure and ground state.", "The gap in r²SCAN+rVV10 is typically 20 to 30% too narrow, by our tests.", "With spin–orbit coupling a gap in r²SCAN+rVV10 is usually too narrow, so it needn't be nearer the real one than the gap without."], "caution": "Some of these results are doubtful; see the notes after them.", "values": {"host_band_gap_eV": 1.83, "stable_charges": [2, 1, 0, -1, -2], "transition_levels": [{"charges": "+2/+1", "above_valence_band_eV": 0.15, "below_conduction_band_eV": 1.68}, {"charges": "+1/0", "above_valence_band_eV": 0.44, "below_conduction_band_eV": 1.4}, {"charges": "0/-1", "above_valence_band_eV": 1.29, "below_conduction_band_eV": 0.54}, {"charges": "-1/-2", "above_valence_band_eV": 1.47, "below_conduction_band_eV": 0.36}]}, "structure": {"cell": {"a": 14.74, "b": 4.433, "c": 7.747, "beta": 99.74}, "sites": [["Cd", "2a", 0, 0, 0], ["Cd", "2a", 0.2449, 0, 0.7371], ["Zn", "2a", 0.4938, 0, 0.4858], ["Zn", "2a", 0.7488, 0, 0.2468], ["Te", "2a", 0.1938, 0, 0.0712], ["Te", "2a", 0.4383, 0, 0.7911], ["Te", "2a", 0.6753, 0, 0.5347], ["Te", "2a", 0.9306, 0, 0.3174]], "relaxed_in": "r²SCAN+rVV10", "starting_structure": "a calculated one from the Alexandria database"}, "ground_state": {"method": "r²SCAN+rVV10", "program": "our DFT code", "energy_above_hull_meV_per_atom": 8, "magnetic_order": "none"}, "notes_on_the_results": {"notes": ["VASP then ran HSE06 on five of the defect's structures and on the perfect cell, with the atoms held. Those are the states that were stable in r²SCAN or might become so, and the hybrid hasn't tested any other charge. The valence-band top is the perfect cell's highest level, moved by r²SCAN's step from its k-point to the true top, and the gap of 1.8 eV is HSE06's by our DFT code. These values leave out spin–orbit coupling, which narrows the ground state's gap by 0.25 eV.", "As the Fermi level rises through the gap, the defect's charge goes from +2 to +1, then 0, then −1, then −2. (+2/+1) lies 0.15 eV above the valence-band top and 1.68 eV below the conduction-band bottom. (+1/0) lies 0.44 eV above the valence-band top and 1.40 eV below the conduction-band bottom. (0/−1) lies 1.29 eV above the valence-band top and 0.54 eV below the conduction-band bottom. (−1/−2) lies 1.47 eV above the valence-band top and 0.36 eV below the conduction-band bottom.", "Counting from the valence-band top, the study from r²SCAN+rVV10's energies, in the same gap, has (+2/+1) at 0.10 eV; (+1/0) at 0.42 eV; (0/−1) at 1.14 eV; (−1/−2) at 1.45 eV.", "At a charge of +2, it has 4 Te at 2.85 to 3.02 Å, where Zn had 4 Te at 2.63 to 2.66 Å. At a charge of +1, with one unpaired electron and 84% of the atoms' spin on two Te, it has 4 Te at 2.82 to 3.31 Å, where Zn had 4 Te at 2.63 to 2.66 Å, and lies 0.7 Å off the site. At a charge of 0, it has 3 Te at 2.82 to 2.96 Å, where Zn had 4 Te at 2.63 to 2.66 Å (of which 1 Te is now 3.57 Å away), and lies 1.1 Å off the site. At a charge of −1, with one unpaired electron and 58% of the atoms' spin on one Te, it has 3 Te at 2.88 to 3.27 Å and 1 Cd at 2.98 Å, where Zn had 4 Te at 2.63 to 2.66 Å (of which 1 Te is now 3.59 Å away), and lies 1.4 Å off the site, and one Te atom has moved 1.1 Å away from the defect's site. At a charge of −2, it has 1 Cd at 2.81 Å and 2 Te at 2.85 to 2.99 Å, where Zn had 4 Te at 2.63 to 2.66 Å (of which 2 Te are now 3.60 to 3.62 Å away), and lies 1.7 Å off the site, and one Te atom has moved 1.2 Å away from the defect's site.", "That near the valence-band top, and at so high a charge, (+2/+1) may not lie in the gap at all, given the error of the correction for the cell's size.", "The charge −1 is stable by only 0.09 eV, which is within this method's error, so it may not be stable at all.", "Another form of this crystal is 4 meV per atom lower, so this one may be unstable to a distortion that this supercell can't hold."]}, "run_times": {"this_property": ["Our DFT code, r²SCAN single point, 2 runs (8 atoms): 8 s (36 k-points) and 20 s (160 k-points) on 4 vCPUs (AMD EPYC).", "Our DFT code, r²SCAN single point with band energies, 3 runs (8 atoms): from 9 s (36 k-points, bands at 11 k-points) to 29 s (36 k-points, bands at 100 k-points) on 4 vCPUs (AMD EPYC), summing to 56 s.", "Our DFT code, HSE06 single point (8 atoms, 72 k-points): 2.2 min on 16 vCPUs (AMD EPYC).", "Our DFT code, r²SCAN DFPT Γ-point phonons, permittivity and Born charges with their ground state (8 atoms, 96 k-points, 432-point k-mesh for the density and further k-points of its own for the field's response): 3.7 min on 16 vCPUs (AMD EPYC).", "pydefect, finite-size charge corrections, 30 runs: 2 to 4 s each on 4 vCPUs, summing to 80 s.", "Its runs, timed or not, include those on the perfect crystal, and the semilocal search for the defect's structures."]}}